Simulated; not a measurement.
{"formula": "La12Ni6Bi", "space_group": "Im-3", "property": "optical response and colour of a metal", "method": {"name": "r²SCAN", "program": "dft", "known_error": "In our tests on 21 metals, its reflectance near 633 nm missed the measured one by 4 percentage points in the median, but by 19 to 28 in copper, TiN and AuAl₂, and in an earlier test by 38 in VN."}, "notes": ["The spectrum is that of independent particles, without local fields or spin–orbit coupling. The free electrons' damping isn't calculated, but taken as 0.1 eV. The transitions between bands are smeared by 0.1 eV, and their lifetimes, which would smooth peaks and dips, are left out.", "A reflectance is a flat surface's at normal incidence, and the colour is that of its mirror reflection in daylight. They and ε are means over polarisations. The film is free-standing and has that mean ε, and the sunlight is AM1.5G. The sphere is far smaller than the wavelength, and a value for a range is a mean over photon energy.", "r²SCAN misplaces the f levels of La, so the transitions from or to them are unreliable.", "The lowest plasmon is taken as the first energy at which ε₁ rises through zero with an ε₂ under 2, or under 5 if that zero is sharp. The strongest peak of energy loss can lie far higher. Over 8 eV ε₁ often grazes zero, so the plasmon can be many eV wide, and another zero could have counted. Its energy hasn't been tested against measurement."], "values": {"unscreened_plasma_energy_of_free_electrons_eV": 1.96, "lowest_plasmon_eV": 10.74, "interband_onset_eV": null, "reflectance_percent": {"450 nm": 50, "550 nm": 52, "633 nm": 54, "650 nm": 54}, "permittivity_at_633_nm": {"ε1": -2.6, "ε2": 16}, "interband_ε2": {"0.5 eV": 75, "0.75 eV": 53, "1 eV": 42, "1.25 eV": 33, "1.5 eV": 24, "2 eV": 16, "3 eV": 13, "5 eV": 5.6}, "plasmonic_quality_−ε1/ε2_at_633_nm": 0.16, "colour_CIELAB": {"L*": 77, "a*": 1, "b*": 2, "C*": 3}, "sunlight_absorbed_by_an_opaque_piece_percent": 40, "daylight_through_a_10_nm_film_percent": 29, "absorption_of_a_small_sphere_in_water_um2_per_um3": {"400 to 700 nm": 18, "700 to 1350 nm": 5.3}, "mean_interband_ε2_from_800_to_2500_nm": 43}, "structure": {"cell": {"a": 10.283}, "sites": [["La", "24g", 0, 0.1826, 0.3146], ["Ni", "12e", 0.1238, 0, 0.5], ["Bi", "2a", 0, 0, 0]], "relaxed_in": "r²SCAN", "starting_structure": "a calculated one from the Alexandria database"}, "ground_state": {"method": "r²SCAN", "program": "dft", "energy_above_hull_meV_per_atom": 8, "magnetic_order": "none"}, "notes_on_the_results": {"notes": ["With the transitions between bands, the lowest plasmon lies at 10.74 eV, where the mean ε₁ rises through zero and ε₂, with the free electrons' part, is 0.88.", "The mean ε₂ of the transitions between bands is already over 1 at 0.3 eV, the lowest energy that is looked at, so no onset is given. A clear window, in which it stays under 1 just above the plasmon, is looked for only where the plasmon lies under 5 eV.", "The absorption of a small sphere of it in water has no strong, clear peak between 0.5 and 5 eV, but rises to 94 μm² per μm³ by 5 eV. The sphere's plasmon needs ε₁ near −3.5 and a small ε₂."]}, "run_times": {"this_property": ["r²SCAN single point with independent-particle optics (19 atoms, 5×5×5 k-mesh, 450 bands, k·p interpolation between the k-points): 4.3 min on 4 vCPUs (AMD EPYC)."]}}